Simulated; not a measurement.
{"formula": "MnRh3Ga4", "space_group": "P4/mmm", "property": "Bader charges", "method": {"name": "r²SCAN, with Bader's analysis of the density", "program": "our DFT code", "known_error": "In our tests on over 100 crystals, our DFT code's and VASP's mean charges of an element differed by 0.01 e in the median, and by about 0.3 e at most, in perchlorates, where our DFT code's match a calculation with all the electrons."}, "notes": ["Sites are numbered by element in the order of the structure's list, and are given only where an element's atoms differ by 0.05 e or more.", "A Bader charge is not an oxidation state: in a salt it's usually smaller, and in an alloy it also counts how the atoms share the space.", "Our own script averages the atoms' charges, and gives any maximum of the density on a bond between two like atoms of a non-metal or metalloid to those atoms.", "Electrons between the atoms, as in an electride, count as an atom's unless the density has a maximum there.", "The remaining notes are on the crystal's structure and ground state.", "r²SCAN can give a metal moments that are too large, or that the real one lacks, and can choose the wrong order."], "values": {"mean_charges_e": {"Mn": 0.3, "Rh": -0.68, "Ga": 0.44}, "charges_of_unlike_sites_e": {"Ga1": 0.2, "Ga2": 0.68}, "mean_basin_volumes_Å3": {"Mn": 12.8, "Rh": 16.3, "Ga": 11.9}}, "structure": {"cell": {"a": 2.953, "c": 12.543}, "sites": [["Mn", "1a", 0, 0, 0], ["Rh", "1b", 0, 0, 0.5], ["Rh", "2g", 0, 0, 0.2563], ["Ga", "2h", 0.5, 0.5, 0.1307], ["Ga", "2h", 0.5, 0.5, 0.3768]], "relaxed_in": "r²SCAN", "starting_structure": "a calculated one from the Alexandria database"}, "ground_state": {"method": "r²SCAN", "program": "our DFT code", "energy_above_hull_meV_per_atom": 41, "magnetic_order": "ferromagnetic"}, "run_times": {"this_property": ["Our DFT code, r²SCAN single point with Bader charges (8 atoms, 800 k-points, spin-polarised): 2.2 min on 4 vCPUs (Intel Xeon)."]}}